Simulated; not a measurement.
{"subject": "Segregation of Ag to the coincidence interface of Ru(0001) with Al-terminated α-Al2O3(0001)", "series": ["Guests at the coincidence interface of Ru(0001) with Al-terminated α-Al2O3(0001), in which the guest changes", "Ag at the interfaces of Ru (hcp), in which the other material or the faces that meet changes"], "method": "Plane-wave PAW r²SCAN, at a cutoff of 540 eV, with no spin–orbit coupling, zero-point energy or entropy. The periodic cell has 164 sites and one guest for every 0.76 nm² of the interface, 9.4 Å from its images. Its size is fixed, and its second interface, whose atoms are held, is 14.9 Å away across the Ru. The learned potential PET-MAD proposed forms at the interface from 19 starts. r²SCAN relaxed 4 of those forms, mostly the likeliest to be lowest. The perfect crystal, in a cell of 96 sites, was searched likewise. The starts had the guest both on sites and in holes, and an atom that it replaces goes to the perfect crystal. A guest beside a vacancy wasn't tried, and a large one may lie lower there. Nor was it tried on the sites of the Al2O3 or inside that, where it may lie lower. Relaxations ran to 0.015 eV/Å, looser than the program's default, on 6 k-points with a Gaussian smearing of 0.25 eV. Each energy is a single point on 31 k-points, at a smearing of 0.15 eV, with a search for lower electronic states, extrapolated to no smearing. In those the program solves a few k-points and interpolates to the rest, which isn't its default, and the search's trials take a coarser mesh. The other cells' meshes are about as dense. The other methods are such single points on r²SCAN's lowest structures, scaled to their own volume of Ru: PBEsol (510 eV, lengths × 0.9954) and RPBE (510 eV, lengths × 1.0116). Neighbours are an element's atoms up to 1.25 times as far as its nearest. A Bader charge is left out where the program warned that the basins are ill-defined. A segregation energy is a form's energy less that of the guest's lowest form in the perfect crystal, so a negative one means that the interface binds it. Whether the guest would dissolve or precipitate isn't tested.", "known_errors": "In our tests on 6 cases at interfaces, twice the area moved the lowest segregation energy by 0.04 eV on average (8% of the mean size, and at most 0.11 eV), and the change in the work of separation by 0.07 eV on average (8% of the mean size, and at most 0.18 eV). Harder searches on other potentials found a form over 0.05 eV lower, in the bulk or at the interface, in none of 20 random cases, and on the faces in 4 of 20. None of those tests had a compound wire or SiO2. ", "lab_check": "Too few measurements could be compared to pass or fail our segregation energies at interfaces. Against the only one, a loosely measured enthalpy at Al's interface with Al₂O₃, r²SCAN bound the guest too weakly, by 57% of the measured size.", "clean_interface": {"method": "r²SCAN", "surface_cells_of_wire_and_partner": [3, 1], "angle_between_their_shortest_lattice_vectors_deg": 30.0, "wire_strain_percent": 0, "partner_principal_strains_percent": [-1.6, -1.6], "wire_thickness_A": 14.9, "partner_thickness_A": 9.7, "wire_atoms_in_a_full_layer": 12, "wire_atoms_added_at_the_interface": 0, "wires_outer_layers": [{"atoms": 12, "spacing_from_the_partners_first_layer_A": 1.98}], "pairs_across_the_interface": {"Ru-Al": {"shortest_A": 2.57, "within_3.2_A": {"pairs_per_nm2": 15.8, "mean_A": 2.57}}, "Ru-O": {"shortest_A": 2.3, "within_2.54_A": {"pairs_per_nm2": 15.8, "mean_A": 2.3}}}, "work_of_separation_J_m2": 1.55, "work_of_parting_one_layer_within_the_wire_J_m2": 6.49, "found_by": "learned potentials' searches over translations and the number of the wire's atoms, with the lowest forms relaxed in r²SCAN. The orientation and termination were chosen, and the interface was kept sharp.", "works_between_the_materials": "They're of this form in a slab with the oxide's far face bare, since a second interface raises them."}, "in_the_perfect_crystal": [{"form": "in place of Ru", "r²SCAN": {"site_without_the_guest": {"neighbours": "12 Ru at a mean 2.67 Å", "Voronoi_volume_A3": 13.5}, "guest_to_neighbours_A": {"Ru": [2.69, 2.69, 2.69, 2.69, 2.7, 2.7, 2.74, 2.74, 2.74, 2.74, 2.74, 2.74]}, "guest_Voronoi_volume_A3": 14.2, "largest_move_of_the_host_A": 0.06, "guest_Bader_charge_e": -0.11, "guest_Hirshfeld_moment_muB": 0.0}, "PBEsol": {"guest_Hirshfeld_moment_muB": 0.0}, "RPBE": {"guest_Hirshfeld_moment_muB": 0.0}}], "cohesion": {"method": "The cell is parted between its two materials by 13 Å of vacuum, with a dipole correction, and relaxed. The change in the work of separation is the guest's energy on the faces less that in its lowest form at the interface (Rice and Wang's measure), so a positive one strengthens it and a negative one embrittles it. This is ideal brittle parting, with no plasticity, and it matters only as far as the guest gathers there. r²SCAN relaxed 3 of the potential's forms on the faces. The two materials stay joined at the cell's second interface.", "lab_check": "This sort missed its lab check, of the sign of a guest's effect on adhesion. With the guest in the lowest form that counted on either face, r²SCAN (in some cases r²SCAN+rVV10) had the right sign in 12 of 13 cases where it lowers a measured adhesion, and in 6 of 11 where it raises one (3 of 11 before we found values on oxides' faces unsound, and stopped counting them). With the guest kept on the wire's face those were 9 of 13 and 9 of 11. Most of the measurements are loose, and a bare face can be far more reactive than a real one.", "with_the_guest_on_the_face_of_the_wire": {"form": "added, 2.2 Å beyond the outermost plane of the face of Ru", "r²SCAN": {"guest_to_neighbours_A": {"Ru": [2.74, 2.74, 2.74]}, "largest_move_of_the_host_A": 0.03, "guest_Bader_charge_e": 0.02, "guest_Hirshfeld_moment_muB": 0.0, "change_in_work_function_eV": -0.58, "segregation_energy_eV": -1.91}, "PBEsol": {"guest_Hirshfeld_moment_muB": 0.0}, "RPBE": {"guest_Hirshfeld_moment_muB": 0.0}, "at_this_coverage": {"r²SCAN": {"J_m2": -0.23, "percent_of_the_clean_work": -14.6}}}, "with_the_guest_on_the_face_of_the_other_material": "No value is given. In this cell a guest there can trade electrons with the wire, through the second interface, which it couldn't once they were parted. "}, "structure": {"about": "The lowest form at the interface, relaxed in r²SCAN, in Å, from the guest outwards. The interface is normal to z.", "cell": [[8.113, 4.684, 0.0], [-8.113, 4.684, 0.0], [0.0, 0.0, 24.559]], "atoms": "Ag 0.00 0.00 0.00; O 0.00 -0.06 2.40; Al -1.39 0.80 1.93; Ru -1.39 -2.29 -0.11; Ru 1.29 2.36 -0.11; Ru 1.27 -2.38 -0.10; Ru 1.32 0.80 -2.22; Ru -0.03 -1.55 -2.22; Ru 2.71 0.09 -0.10; Ru -1.39 0.80 -2.20; Ru -1.39 2.45 -0.09; Ru -2.82 -0.01 -0.09; O -1.36 -2.19 2.22; O 1.18 2.32 2.22; O 1.18 -2.35 2.21; O 2.68 0.15 2.22; Al 1.31 0.80 3.23; O -1.36 2.50 2.21; Al 2.66 -1.54 1.90; O -2.88 -0.02 2.21; Ru 2.66 -1.54 -2.13; Ru -2.72 -1.53 -2.15; Ru -0.03 3.13 -2.15; Al -0.04 -1.53 3.50; Ru -0.03 0.02 -4.29; Al -2.75 -1.54 3.20; Al 2.66 3.14 1.91; Ru 1.32 -3.90 -2.16; Ru 4.03 0.81 -2.16; Ru 0.02 4.66 -0.10; O 1.34 -0.66 4.41; Ru -4.04 2.33 -0.10; Ru -4.03 -2.35 -0.10; O 0.05 1.55 4.42; Al -0.04 3.14 3.47; Ru -4.10 0.80 -2.16; O -1.50 -0.82 4.41; Ru 2.68 0.01 -4.30; Ru 1.33 -2.33 -4.30; Ru 1.32 2.37 -4.30; Ru -1.39 -2.33 -4.30; Ru -1.39 2.36 -4.30; Ru -2.74 0.02 -4.30; O -4.00 2.27 2.21; O 0.05 4.61 2.21; O 4.11 2.27 2.20; Al 1.31 -3.87 3.20; Ru 5.31 0.00 -0.11; O 2.59 1.55 4.37; Al 4.01 0.80 3.46; O 0.04 -3.16 4.38; O -2.73 1.67 4.36; Al -4.10 0.80 3.46; Ru -5.45 0.09 -0.11; Al -1.39 0.81 5.33; O 5.24 -0.01 2.21; O -5.42 0.15 2.21; O 2.58 -3.14 4.37; O -2.73 -3.01 4.36; Ru 5.37 -1.54 -2.16; O -4.03 -0.82 4.36; Al 1.31 0.80 5.83; Ru -5.43 -1.53 -2.15; O 4.10 -0.82 4.37; Al 2.67 -1.54 5.33; Ru 4.02 -2.32 -4.28; Ru -4.09 -2.32 -4.28; Al 5.37 -1.54 3.20; O -0.15 0.06 6.59; Ru -0.03 -1.54 -6.42; Al -2.73 -1.53 5.82; Ru 1.32 0.80 -6.43; Ru -1.39 0.80 -6.43; Ru 5.38 0.02 -4.29; Ru -5.44 0.02 -4.29; Al 6.72 0.80 1.91; O -1.37 2.26 6.58; O 1.40 -2.25 6.58; O -2.66 0.10 6.58; Ru 6.73 0.79 -2.15; Al 1.31 -3.88 5.82; O 2.70 -0.09 6.59; Ru 2.67 -1.54 -6.42; Ru -0.03 3.14 -6.41; Ru -2.74 -1.54 -6.42; O -1.37 -2.44 6.58; O 1.41 2.44 6.59; Ru 4.03 0.80 -6.42; Ru 1.32 -3.89 -6.43; Ru -4.09 0.80 -6.42; Al -5.44 -1.54 5.32; Al -0.04 -1.54 7.65; O 6.63 -0.80 4.37; O 3.92 -2.28 6.58; O 3.92 2.40 6.58; Al 5.37 -1.54 5.81; Al -1.39 0.80 7.91; O -6.79 -0.66 4.37; Al -0.04 3.14 7.65; Al 2.67 -1.54 7.91; Ru 5.37 -1.54 -6.43; O -5.42 -0.09 6.58; O 5.46 0.09 6.58; Ru -0.04 0.02 -8.55; Ru -5.44 -1.54 -6.43; Al 6.72 0.80 5.32; Al 4.02 0.80 7.65; Al -4.09 0.80 7.65; O 1.28 -0.81 8.75; O -1.32 -0.77 8.75; O -0.06 1.64 8.75; Al -1.39 -3.88 7.90; Ru 2.67 0.02 -8.57; Ru 1.32 -2.32 -8.57; Ru 1.32 2.36 -8.57; Ru -1.39 -2.32 -8.57; Ru -1.39 2.36 -8.57; Ru -2.74 0.02 -8.57; Ru 8.08 0.02 -4.28; O -0.06 -3.04 8.75; O 2.74 1.58 8.75; O -2.78 1.53 8.75; Ru 6.73 0.80 -6.43; Al 1.32 0.80 9.36; O 3.99 -0.70 8.75; O 1.28 3.87 8.75; O -1.32 3.92 8.75; O -4.12 -0.70 8.75; Al -5.44 -1.54 7.90; Ru 4.02 -2.32 -8.56; Ru 4.02 2.36 -8.56; Al -2.74 -1.54 9.36; Ru 5.37 0.02 -8.56; Ru -5.44 0.02 -8.56; Al 1.32 -3.88 9.36; O 7.97 0.06 6.58; O 5.33 1.53 8.75; O -5.38 1.58 8.75; Ru -0.03 -1.54 -10.68; Ru -1.39 0.80 -10.69; Ru 1.32 0.80 -10.72; Al 5.37 -1.54 9.36; Ru 2.67 -1.54 -10.68; Ru -0.03 3.14 -10.68; Ru -2.74 -1.54 -10.71; Ru 4.02 0.80 -10.68; Ru -1.39 -3.88 -10.68; Ru -4.09 0.80 -10.68; Ru 1.32 -3.88 -10.71; Ru 8.08 0.02 -8.56; Ru -0.04 0.02 11.82; Ru 5.37 -1.54 -10.71; Ru -5.44 -1.54 -10.68; Ru 1.32 -2.31 11.82; Ru 2.68 0.02 11.82; Ru -1.38 -2.32 11.82; Ru 1.32 2.37 11.82; Ru -1.38 2.36 11.82; Ru -2.74 0.03 11.82; Ru 4.02 -2.33 11.82; Ru 4.02 2.36 11.82; Ru 5.37 0.03 11.82; Ru -5.44 0.02 11.82; Ru 8.07 0.02 11.82"}, "run_times": ["relaxations with the learned potential PET-MAD, which propose the guest's sites, 3 runs (96 to 164 atoms): 151 to 432 s each on 16 vCPUs (AMD EPYC).", "r²SCAN relaxation, 10 runs (96 to 164 atoms): 108 to 1,149 s each on 8 vCPUs (AMD EPYC, AMD EPYC 9755, Intel Xeon).", "r²SCAN single point, with a search for lower electronic states, in the DFT code, 5 runs (96 to 164 atoms): 397 to 1,492 s each on 16 vCPUs (AMD EPYC, AMD EPYC 9755, Intel Xeon).", "PBEsol stresses of the perfect crystal, for its lattice, in the DFT code (2 atoms): 13 s on 16 vCPUs (AMD EPYC).", "PBEsol single point, with a search for lower electronic states, in the DFT code, 2 runs (96 atoms): 361 to 591 s each on 8 vCPUs (AMD EPYC, AMD EPYC 9755).", "RPBE stresses of the perfect crystal, for its lattice, in the DFT code (2 atoms): 13 s on 16 vCPUs (AMD EPYC).", "RPBE single point, with a search for lower electronic states, in the DFT code, 2 runs (96 atoms): 391 to 497 s each on 8 vCPUs (AMD EPYC).", "r²SCAN single point, with a search for lower electronic states, in the DFT code, in which at least one calculation stopped for want of memory, 5 runs (164 atoms): 152 to 1,532 s each on 16 vCPUs (AMD EPYC, Intel Xeon).", "r²SCAN single point, with a search for lower electronic states, in the DFT code, 2 runs (164 atoms): 774 to 979 s each on 32 vCPUs (AMD EPYC, Intel Xeon).", "PBEsol single point, with a search for lower electronic states, in the DFT code (164 atoms): 1,227 s on 16 vCPUs (Intel Xeon).", "PBEsol single point, with a search for lower electronic states, in the DFT code, 2 runs (164 atoms): 27 to 37 s each on one H200.", "RPBE single point, with a search for lower electronic states, in the DFT code (164 atoms): 750 s on 16 vCPUs (Intel Xeon).", "RPBE single point, with a search for lower electronic states, in the DFT code, 2 runs (164 atoms): 28 to 42 s each on one H200.", "r²SCAN relaxation (164 atoms): 19 s on one H200.", "r²SCAN relaxation, 4 runs (164 to 165 atoms): 555 to 869 s each on 16 vCPUs (Intel Xeon).", "r²SCAN single point, with a search for lower electronic states, in the DFT code (164 atoms): 70 s on one H200.", "r²SCAN single point, with a search for lower electronic states, in the DFT code, 3 runs (164 to 165 atoms): 75 to 87 s each on one H100.", "PBEsol single point, with a search for lower electronic states, in the DFT code, 2 runs (164 to 165 atoms): 41 to 53 s each on one H100.", "RPBE single point, with a search for lower electronic states, in the DFT code, 2 runs (164 to 165 atoms): 41 to 44 s each on one H100."]}